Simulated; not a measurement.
{"formula": "La3BeInS7", "space_group": "P6_3", "property": "effective masses", "method": {"name": "r²SCAN without spin–orbit coupling or phonons, as the bare bands' conductivity masses, averaged over each edge's carriers at 300 K", "program": "The DFT code and BoltzTraP2 26.3.1"}, "notes": ["A carrier's mass is the harmonic mean over directions.", "The distance to the next band is the least at one k-point, among the states within 0.1 eV of the edge.", "Spin–orbit coupling on its heavy atoms can change the masses markedly.", "Spin–orbit coupling splits a degenerate valence top, and can make the holes' density-of-states mass lighter.", "Coordinates of k are in the reciprocal axes of the conventional cell.", "The remaining notes are on the crystal's structure and ground state.", "The gap in r²SCAN is typically 20 to 30% too narrow, by our tests."], "caution": "Some of these results are doubtful; see the notes after them.", "values": {"electron_mass_mₑ": 4.1, "electron_masses_by_direction_mₑ": {"in the ab plane": 8.4, "along c": 2.0}, "electron_density_of_states_mass_mₑ": 6.4, "effective_density_of_conduction_states_at_300_K_per_cm3": 4e+20, "conduction_bottom_at": "K", "distance_to_the_next_conduction_band_eV": 0.62, "hole_mass_mₑ": 1.7, "hole_masses_by_direction_mₑ": {"in the ab plane": 1.7, "along c": 1.8}, "hole_density_of_states_mass_mₑ": 2.3, "effective_density_of_valence_states_at_300_K_per_cm3": 9e+19, "valence_top_at": "Γ", "distance_to_the_next_valence_band_eV": 0.0}, "structure": {"cell": {"a": 10.202, "c": 6.213}, "sites": [["La", "6c", 0.1416, 0.3947, 0], ["Be", "2b", "1/3", "2/3", 0.4124], ["In", "2a", 0, 0, 0.2943], ["S", "2b", "1/3", "2/3", 0.759], ["S", "6c", 0.0871, 0.2364, 0.5525], ["S", "6c", 0.1133, 0.5916, 0.282]], "relaxed_in": "r²SCAN", "starting_structure": "a calculated one from the Materials Project"}, "ground_state": {"method": "r²SCAN", "program": "dft", "energy_above_hull_meV_per_atom": 76, "magnetic_order": "none"}, "notes_on_the_results": {"notes": ["Two bands meet at the valence top.", "HSE06 puts the conduction bottom near k = (0, 0, 0.25), so the electrons' masses may differ from these."], "on_the_method": {"known_error": "We have no test on bands as narrow as its electrons', whose masses depend strongly on the functional, and whose real carriers often hop as small polarons, while in our tests the holes' masses of nine semiconductors were 13% off HSE06's."}}, "run_times": {"this_property": ["r²SCAN single point with band energies, 5 runs (24 atoms, 36 k-points): from 25 s (bands at 16 k-points) to 2.4 min (bands at 320 k-points) on 16 vCPUs (AMD EPYC), summing to 8.2 min.", "r²SCAN single point with band energies (24 atoms, 36 k-points, bands at 1 k-point): 29 s on 4 vCPUs (AMD EPYC).", "BoltzTraP2, band interpolation and Boltzmann transport (24 atoms, 7 bands, 239 irreducible k-points): 4 s on 4 vCPUs (AMD EPYC).", "Together these used 2.2 vCPU-hours."]}}